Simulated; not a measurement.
{"formula": "Ag4MnCl7", "space_group": "P1", "property": "Bader charges", "method": {"name": "r²SCAN+U (U = 1.7 eV on Mn), with Bader's analysis of the density", "program": "our DFT code", "known_error": "In our tests on over 100 crystals, our DFT code's and VASP's mean charges of an element differed by 0.01 e in the median, and by about 0.3 e at most, in perchlorates, where our DFT code's match a calculation with all the electrons."}, "notes": ["Sites are numbered by element in the order of the structure's list, and are given only where an element's atoms differ by 0.05 e or more.", "A Bader charge is not an oxidation state: in a salt it's usually smaller, and in an alloy it also counts how the atoms share the space.", "Our own script averages the atoms' charges, and gives any maximum of the density on a bond between two like atoms of a non-metal or metalloid to those atoms.", "Electrons between the atoms, as in an electride, count as an atom's unless the density has a maximum there.", "The remaining notes are on the crystal's structure and ground state.", "r²SCAN+U can choose the wrong magnetic order, or give one to a crystal that really has none."], "caution": "The crystal's structure or ground state is in some doubt; see the notes after the results.", "structure": {"cell": {"a": 3.713, "b": 6.531, "c": 11.716, "alpha": 77.83, "beta": 84.14, "gamma": 74.25}, "sites": [["Ag", "1a", 0, 0, 0], ["Ag", "1a", 0.0338, 0.3917, 0.2276], ["Ag", "1a", 0.452, 0.2815, 0.5737], ["Ag", "1a", 0.7196, 0.8326, 0.4069], ["Mn", "1a", 0.7244, 0.604, 0.8408], ["Cl", "1a", 0.0863, 0.0684, 0.4815], ["Cl", "1a", 0.1145, 0.88, 0.7864], ["Cl", "1a", 0.3351, 0.3215, 0.8934], ["Cl", "1a", 0.3567, 0.5885, 0.3403], ["Cl", "1a", 0.6446, 0.6812, 0.0447], ["Cl", "1a", 0.6834, 0.1238, 0.191], ["Cl", "1a", 0.8153, 0.5262, 0.6316]], "relaxed_in": "r²SCAN+U (U = 1.7 eV on Mn)", "starting_structure": "a calculated one from the Alexandria database"}, "values": {"mean_charges_e": {"Ag": 0.7, "Mn": 1.47, "Cl": -0.61}, "charges_of_unlike_sites_e": {"Cl1": -0.53, "Cl2": -0.69, "Cl3": -0.71, "Cl4": -0.54, "Cl5": -0.65, "Cl6": -0.54, "Cl7": -0.61}, "mean_basin_volumes_Å3": {"Ag": 19.0, "Mn": 11.3, "Cl": 25.6}}, "ground_state": {"method": "r²SCAN+U", "program": "our DFT code", "energy_above_hull_meV_per_atom": 23, "magnetic_order": "antiferromagnetic", "kind_of_order_is_decided_in_this_method": false}, "notes_on_the_results": {"notes": ["The remaining notes are on the crystal's structure and ground state.", "The crystal's relaxation began in space group Cm with 12 atoms in the primitive cell, and didn't keep that symmetry.", "The magnetic order is undecided, since the lowest states are too close to rank with confidence.", "The ground state's Fermi level lies about 0.2 eV below a gap of about 2.5 eV, with 2 holes between them for every 24 atoms.", "The crystal comes out as a metal with its U, which suits insulators: a U favours moments, and an order of charges or orbitals that would open a gap can be missed."]}, "run_times": {"this_property": ["Our DFT code, r²SCAN+U single point with Bader charges (24 atoms, 192 k-points, spin-polarised): 5.1 min on 16 vCPUs (Intel Xeon)."]}}